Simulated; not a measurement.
{"formula": "BiSbSe3", "space_group": "Pnma", "property": "point defect", "of": {"defect": "Se on Bi's site"}, "method": {"name": "r²SCAN+rVV10 supercell at one k-point, searched from several starting structures in PBEsol, corrected for its size, and set against HSE06's band edges", "program": "VASP 6.6.1, with our DFT code for the band edges and the permittivity, and pydefect 0.10.1 for the correction", "known_error": "This sort of defect wasn't checked systematically, but donors' levels deeper than 0.1 eV were 0.4 eV from measured ones on average, and anion vacancies' 0.6 eV; formation energies were 0.5 eV off for Schottky and Frenkel pairs, nearly all in halides, and a like calculation of neutral oxygen vacancies was 0.8 eV off."}, "notes": ["Charges from +1 to −1 were calculated, in a supercell of 60 atoms whose images lie 11.6 Å apart. There, at one mean-value k-point, away from Γ, VASP relaxed twelve defect structures with PBEsol, and then, with r²SCAN+rVV10, the best at each charge that the defect held. A relaxation stops, often at its first step in the second functional, once it is predicted to gain under 4 meV more in the first or 8 meV in the second, and that gain is counted. One that runs out of steps may have up to 50 meV left. The size correction (after Kumagai and Oba) uses a static permittivity of 16 to 128 by axis.", "Only the nearest neighbours are listed, so longer bonds may be left out.", "The remaining notes are on the crystal's structure and ground state.", "The ground state's band edges weren't searched for again with spin–orbit coupling, so its gap with that may be too wide. The ground state's two gaps alone don't show whether spin–orbit coupling has inverted the bands.", "Without spin–orbit coupling, the gap in r²SCAN+rVV10 of a compound of Pb, Bi or Po can be far wider than the real one, as it is in PbTe and Bi₂Te₃.", "With spin–orbit coupling a gap in r²SCAN+rVV10 is usually too narrow, unless the bands are inverted, so it needn't be nearer the real one than the gap without."], "structure": {"cell": {"a": 11.902, "b": 4.065, "c": 11.578}, "sites": [["Bi", "4c", 0.0098, 0.25, 0.1671], ["Sb", "4c", 0.3517, 0.25, 0.9546], ["Se", "4c", 0.0543, 0.25, 0.6293], ["Se", "4c", 0.2105, 0.25, 0.3049], ["Se", "4c", 0.3728, 0.25, 0.5556]], "relaxed_in": "r²SCAN+rVV10", "starting_structure": "a calculated one from the Materials Project"}, "values": {"host_band_gap_eV": 1.34, "stable_charges": [1, -1], "transition_levels": [{"charges": "+1/-1", "above_valence_band_eV": 0.54, "below_conduction_band_eV": 0.8}], "formation_energy_with_fermi_level_at_valence_band_top_eV": {"+1": 0.18, "0": 1.0, "-1": 1.26}, "formation_energy_with_fermi_level_in_mid_gap_eV": 0.59, "growth_for_these_energies": {"favours_the_defect": "most", "chemical_potentials_from_elements_at_0_K_eV": {"Se": -0.01, "Bi": -1.08}, "in_equilibrium_with": ["the phases into which the crystal would decompose, in its place", "solid Bi₂Se₃ from the Materials Project", "solid Sb₂Se₃ from the Materials Project", "solid SbSe₂ (structure by analogy)"]}, "opposite_growth": {"chemical_potentials_from_elements_at_0_K_eV": {"Se": -0.48, "Bi": -0.37}, "in_equilibrium_with": ["the phases into which the crystal would decompose, in its place", "elemental Sb", "solid Bi₂Se₃ from the Materials Project", "solid Sb₂Se₃ from the Materials Project"], "adds_to_formation_energy_eV": 1.18}, "capture_of_a_carrier": {"charge_before": 0, "captures": "hole", "zero_phonon_line_eV": 0.82, "relaxation_energy_eV": 0.53, "mean_phonon_energy_meV": 9, "huang_rhys_factor": 60.0, "classical_barrier_to_nonradiative_capture_eV": 0.04, "emission_peak_if_radiative_eV": null, "emission_width_at_300_K_eV": null}}, "ground_state": {"method": "r²SCAN+rVV10", "program": "our DFT code", "energy_above_hull_meV_per_atom": 5, "magnetic_order": "none"}, "notes_on_the_results": {"notes": ["Aligned by the mean electrostatic potential, HSE06's valence-band top lies 0.18 eV below r²SCAN+rVV10's, and its conduction-band bottom 0.10 eV above r²SCAN+rVV10's, whose gap is 1.06 eV with the supercell's settings. These values leave out spin–orbit coupling, which narrows the ground state's gap by 0.29 eV. Unless it is said below, a deep level stays put while those edges move, so its depth changes by that edge's shift.", "The level (+1/−1) takes more than one electron at once (negative U), and there the charge 0 lies 0.28 eV higher.", "At a charge of +1, it has 5 Se at 2.41 to 3.39 Å, where Bi had 6 Se at 2.78 to 3.20 Å (of which 1 Se is now 3.25 Å away), and lies 0.5 Å off the site. At a charge of −1, it has 3 Se at 2.42 to 3.17 Å, where Bi had 6 Se at 2.78 to 3.20 Å (of which 3 Se are now 3.74 to 4.02 Å away), and lies 1.2 Å off the site.", "These energies put the crystal 5 meV per atom above its competing phases of other formulas, which is within the functional's error, so it is taken as level with them, which narrows the chemical potentials' range or fixes them.", "At a charge of 0 the defect can capture a hole from the valence-band top, which frees 0.82 eV. The atoms then move, by 7.0 amu^½ Å in mass-weighted distance, and give 0.53 eV to phonons, so the emission peaks at 0.29 eV. Of that relaxation, 0.08 eV is the correction for the cell's size, mostly for the ions' polarisation beyond it. The motion and its forces are only those within the cell. By the forces that set off that motion, the phonons' mean energy is 9 meV, and so the Huang–Rhys factor is 60. That makes the band 0.16 eV wide at half its height in the cold, and 0.39 eV at 300 K. The two states' parabolas cross 0.04 eV up, which is the classical barrier to capture without light. Any error in HSE06's gap passes into these energies. This capture is at the level (+1/0), 0.82 eV above the valence-band top and 0.51 eV below the conduction-band bottom. That isn't among the levels above, since the state at a charge of 0 misses being stable by 0.28 eV where it comes nearest. In that state, with one unpaired electron and 66% of the atoms' spin on two Se, it has 5 Se at 2.35 to 3.36 Å, where Bi had 6 Se at 2.78 to 3.20 Å (of which 1 Se is now 3.52 Å away), and lies 0.6 Å off the site. Stiff modes rule the phonons' mean energy, so the Huang–Rhys factor is a lower bound. By these energies so much of what the capture frees goes to phonons that it would hardly give light, so its peak and width are only for information. In our tests in GaN, this method's emission peaks were 0.15 to 0.9 eV too low.", "With the Fermi level less than 0.08 eV below the conduction-band bottom its energy is below zero, so it would form until it had pushed the Fermi level back."]}, "run_times": {"this_property": ["Our DFT code, r²SCAN single point (20 atoms, 20 k-points): 20 s on 4 vCPUs (Intel Xeon 6975P-C).", "Our DFT code, r²SCAN single point (20 atoms, 84 k-points): 15 s on 16 vCPUs (AMD EPYC).", "Our DFT code, r²SCAN single point with band energies, 3 runs (20 atoms, 20 k-points): from 13 s (bands at 22 k-points) to 21 s (bands at 54 k-points) on 16 vCPUs (AMD EPYC), summing to 50 s.", "Our DFT code, r²SCAN single point with band energies, 3 runs (20 atoms): from 18 s (20 k-points, bands at 10 k-points) to 28 s (32 k-points, bands at 4 k-points) on 4 vCPUs, summing to 72 s.", "Our DFT code, HSE06 single point with band energies (20 atoms, 32 k-points, bands at 3 k-points): 4.4 min on 32 vCPUs (AMD EPYC).", "Our DFT code, r²SCAN DFPT Γ-point phonons, permittivity and Born charges with their ground state (20 atoms, 40 k-points, further k-points of its own for the field's response): 49 min on 4 vCPUs (AMD EPYC 7R43).", "pydefect, finite-size charge corrections, 13 runs: 2 to 4 s each on 4 vCPUs, summing to 36 s.", "Its runs, timed or not, include those on the perfect crystal, and any on an element, but not those behind its hull of competing phases."]}}